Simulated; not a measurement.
{"formula": "ZnCO3", "space_group": "R-3c", "property": "the elastic constants, and the bulk, shear and Young's moduli", "method": {"name": "small strains, starting from the crystal as relaxed in LAK", "program": "VASP 6.6.1", "run_in": "LAK", "as_run": ["VASP strained the relaxed crystal, in LAK."], "by_quantity": ["bulk modulus: LAK, Hill's mean"], "in_general": "The cell is strained slightly along each independent direction, its atoms are relaxed, and the elastic constants are read from the stresses, in the ground state's own method and magnetic order. The moduli are Hill's means for a dense polycrystal at 0 K. They say how a perfect crystal gives at first, and nothing of when it yields or breaks. Our DFT code, VASP or ABINIT gives the forces and stresses, and our own scripts fit the constants to them. Outside our DFT code they also relax the atoms, and they correct VASP's stress for its cutoff."}, "notes": ["VASP strained the relaxed crystal, in LAK."], "structure": {"cell": {"a": 4.677, "c": 15.102}, "sites": [["Zn", "6b", 0, 0, 0], ["C", "6a", 0, 0, 0.25], ["O", "18e", 0.2753, 0, 0.25]], "relaxed_in": "LAK", "starting_structure": "a measured one from the Crystallography Open Database"}, "values": {"bulk_modulus_in_GPa": 139, "shear_modulus_in_GPa": 58, "Young's_modulus_in_GPa": 153}, "notes_on_the_results": {"notes": ["Elastic constants in GPa (atoms relaxed under strains of about 1%, x along a and y in the plane of a and b): C₁₁ = 265, C₁₂ = 120, C₁₃ = 86.5, C₃₃ = 173, C₄₄ = 45.6, C₁₄ = 5.1.", "A polycrystal, by Hill's mean: bulk modulus 139 GPa, shear modulus 58.2 GPa, Young's modulus 153 GPa, Poisson's ratio 0.32."]}, "run_times": {"this_calculation": ["The learned potential PET-OMat, finite-difference Hessian to precondition DFT's relaxation, 4 runs (10 atoms): 10 to 11 s each on 4 vCPUs (AMD EPYC), summing to 41 s.", "VASP, LAK relaxation in a fixed cell for the elastic constants, 4 runs (10 atoms, 200 k-points): from 2.5 min (3 steps) to 5.4 min (7 steps) on 16 vCPUs, summing to 15 min.", "Together these used 3.9 vCPU-hours."]}}